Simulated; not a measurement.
{"formula": "Cs2RbRhCl6", "space_group": "Fm-3m", "property": "spin–orbit splittings at the band edges", "method": {"name": "r²SCAN with spin–orbit coupling", "program": "dft", "known_error": "In our tests on 11 semiconductors with no atom heavier than tellurium, r²SCAN's split-off energies were typically 5% under the measured ones (in Carrier and Wei, arXiv:cond-mat/0403409), while its gaps are usually too narrow, and its spin splittings have had only one test against measurement (Sakano et al., arXiv:1205.3005)."}, "notes": ["The bands, and so the gap, were made self-consistent with spin–orbit coupling, with no atom moved.", "The crystal has an inversion, which with time reversal keeps every level twofold, so no band's spins are split.", "The remaining notes are on the crystal's structure and ground state.", "In our tests on compounds of Rh, Ir, Pd, Pt or Au with oxygen or a halogen, the gap in r²SCAN+rVV10 was typically 30 to 50% narrower than HSE06's, which may itself be too wide."], "structure": {"cell": {"a": 10.718}, "sites": [["Cs", "8c", 0.25, 0.25, 0.25], ["Rb", "4a", 0, 0, 0], ["Rh", "4b", 0.5, 0.5, 0.5], ["Cl", "24e", 0.2815, 0, 0]], "relaxed_in": "r²SCAN+rVV10", "starting_structure": "a calculated one from the Alexandria database"}, "values": {"r²SCAN_gap_without_the_coupling_eV": 2.18, "r²SCAN_gap_with_the_coupling_eV": 2.1, "valence_top_at": "X", "conduction_bottom_at": "X", "valence_spin_splitting_meV": 0, "valence_spin_splitting_coefficient_α_eV_Å": 0, "conduction_spin_splitting_meV": 0, "conduction_spin_splitting_coefficient_α_eV_Å": 0}, "ground_state": {"method": "r²SCAN+rVV10", "program": "dft", "energy_above_hull_meV_per_atom": 12, "magnetic_order": "none"}, "notes_on_the_results": {"notes": ["Without the coupling, neither edge is a threefold level that lies clear of the other bands, so no split-off energy is given."]}, "run_times": {"this_property": ["r²SCAN single point, 2 runs (10 atoms): 5 s (3×3×3 k-mesh) and 6 s (5×5×5 k-mesh) on 4 vCPUs (Intel Xeon).", "r²SCAN single point with band energies, 2 runs (10 atoms, 3×3×3 k-mesh): 6 s (bands at 3 k-points) and 10 s (bands at 22 k-points) on 4 vCPUs (Intel Xeon).", "r²SCAN+SOC single point with band energies (10 atoms, 3×3×3 k-mesh, with a search for the band edges over many further k-points): 8 s on 16 vCPUs (Intel Xeon).", "Together these used 3.9 vCPU-minutes."]}}